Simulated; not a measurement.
{"formula": "CsCuPS3", "space_group": "P2_1/c", "property": "band gap", "method": {"name": "HSE06, without phonons or spin–orbit coupling, but for the values that name the coupling", "program": "dft", "known_error": "In our tests on 80 compounds of Cu or Ag, HSE06 missed the measured gap by 0.35 eV on average, and was usually too narrow."}, "notes": ["HSE06's band edges were sought on its k-mesh, at points where the ground state's bands lie at or near their edges, and where its own levels pointed to a narrower gap. So a place that symmetry doesn't fix is usually taken from those bands, and is only rough.", "Coordinates of k are in the reciprocal axes of the conventional cell."], "structure": {"cell": {"a": 9.46, "b": 12.731, "c": 10.28, "beta": 103.78}, "sites": [["Cs", "4e", 0.1148, 0.1824, 0.1216], ["Cs", "4e", 0.3639, 0.6532, 0.8306], ["Cu", "4e", 0.0475, 0.0473, 0.4032], ["Cu", "4e", 0.4778, 0.5994, 0.4595], ["P", "4e", 0.217, 0.0375, 0.8351], ["P", "4e", 0.2858, 0.5424, 0.164], ["S", "4e", 0.0047, 0.0759, 0.7611], ["S", "4e", 0.1381, 0.6602, 0.1079], ["S", "4e", 0.2503, 0.572, 0.4832], ["S", "4e", 0.2776, 0.0686, 0.5192], ["S", "4e", 0.342, 0.169, 0.8829], ["S", "4e", 0.4917, 0.5937, 0.242]], "relaxed_in": "r²SCAN+rVV10", "starting_structure": "a calculated one from the Materials Project"}, "values": {"band_gap_eV": 3.31, "gap_type": "indirect", "valence_top_at": "Γ", "conduction_bottom_at": "near k = (0.17, 0, −0.33)", "least_direct_gap_eV": 3.37, "least_direct_gap_at": "Γ", "band_gap_with_spin_orbit_eV": 3.3}, "ground_state": {"method": "r²SCAN+rVV10", "program": "dft", "energy_above_hull_meV_per_atom": 0, "band_gap_eV": 2.34, "magnetic_order": "none"}, "notes_on_the_results": {"notes": ["At their nearest, the two edges' k-points lie 0.21 Å⁻¹ apart.", "The gap with spin–orbit coupling is HSE06's, less the 0.01 eV that the coupling takes from the gap in r²SCAN on this structure."]}, "run_times": {"this_property": ["HSE06 single point with band energies (48 atoms, 4 k-points, bands at 7 k-points): 65 s on 32 vCPUs (AMD EPYC).", "r²SCAN single point, 2 runs (48 atoms): 12 s (8 k-points) and 21 s (36 k-points) on 16 vCPUs (AMD EPYC).", "r²SCAN single point with band energies, 2 runs (48 atoms, 8 k-points): 26 s (bands at 24 k-points) and 37 s (bands at 34 k-points) on 16 vCPUs (AMD EPYC).", "r²SCAN+SOC single point with band energies (48 atoms, 8 k-points, with a search for the band edges over many further k-points): 66 s on 16 vCPUs (AMD EPYC).", "Together these used 78 vCPU-minutes.", "Of these, the runs added for a study of the band edges with spin–orbit coupling (methods run: r²SCAN, r²SCAN+SOC) used 43 vCPU-minutes.", "A calculation may also rest on runs that weren't added for it."]}}